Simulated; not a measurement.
{"formula": "BaIn4Sn2", "space_group": "Cmmm", "property": "Bader charges", "method": {"name": "r²SCAN, with Bader's analysis of the density", "program": "our DFT code", "known_error": "In our tests on over 100 crystals, our DFT code's and VASP's mean charges of an element differed by 0.01 e in the median, and by about 0.3 e at most, in perchlorates, where our DFT code's match a calculation with all the electrons."}, "notes": ["A Bader charge is not an oxidation state: in a salt it's usually smaller, and in an alloy it also counts how the atoms share the space.", "Our own script averages the atoms' charges, and gives any maximum of the density on a bond between two like atoms of a non-metal or metalloid to those atoms.", "Electrons between the atoms, as in an electride, count as an atom's unless the density has a maximum there.", "The values leave out spin–orbit coupling.", "The remaining notes are on the crystal's structure and ground state.", "r²SCAN puts grey tin, the reference for Sn, about 0.1 eV per atom too far below white tin, the metal (against the real difference in Mehl et al., arXiv:2010.07168). So a metal's formation energy can be about 0.1 eV too high for each Sn atom, as our fit to measured intermetallics also finds, with a wide scatter. That changes its energy above the hull only where elemental Sn is a competing phase."], "structure": {"cell": {"a": 5.254, "b": 16.924, "c": 4.821}, "sites": [["Ba", "2a", 0, 0, 0], ["In", "4i", 0, 0.3006, 0], ["In", "4j", 0, 0.1826, 0.5], ["Sn", "4j", 0, 0.4144, 0.5]], "relaxed_in": "r²SCAN", "starting_structure": "a calculated one from the Alexandria database"}, "values": {"mean_charges_e": {"Ba": 1.3, "In": -0.02, "Sn": -0.61}, "mean_basin_volumes_Å3": {"Ba": 31.5, "In": 27.9, "Sn": 35.5}}, "ground_state": {"method": "r²SCAN", "program": "our DFT code", "energy_above_hull_meV_per_atom": 100, "magnetic_order": "none"}, "notes_on_the_results": {"notes": ["The remaining notes are on the crystal's structure and ground state.", "Another structure of this formula, one from Alexandria in space group P4_2/mnm, lies 15 meV per atom below the crystal."]}, "run_times": {"this_property": ["Our DFT code, r²SCAN single point with Bader charges (7 atoms, 400 k-points): 39 s on 4 vCPUs (Intel Xeon)."]}}